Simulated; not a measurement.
{"formula": "Ba2CaTc2N6", "space_group": "C2/m", "property": "spin–orbit splittings at the band edges", "method": {"name": "r²SCAN with spin–orbit coupling", "program": "dft", "known_error": "In our tests on 11 semiconductors with no atom heavier than tellurium, r²SCAN's split-off energies were typically 5% under the measured ones (in Carrier and Wei, arXiv:cond-mat/0403409), while its gaps are usually too narrow, and its spin splittings have had only one test against measurement (Sakano et al., arXiv:1205.3005)."}, "notes": ["The bands, and so the gap, were made self-consistent with spin–orbit coupling, with no atom moved.", "The crystal has an inversion, which with time reversal keeps every level twofold, so no band's spins are split.", "Coordinates of k are in the reciprocal axes of the conventional cell.", "The remaining notes are on the crystal's structure and ground state.", "The gap in r²SCAN is typically 20 to 30% too narrow, by our tests."], "values": {"r²SCAN_gap_without_the_coupling_eV": 1.82, "r²SCAN_gap_with_the_coupling_eV": 1.82, "valence_top_at": "near k = (0.28, 0, −0.07)", "conduction_bottom_at": "near k = (0, 0.58, 0)", "valence_spin_splitting_meV": 0, "valence_spin_splitting_coefficient_α_eV_Å": 0, "conduction_spin_splitting_meV": 0, "conduction_spin_splitting_coefficient_α_eV_Å": 0}, "structure": {"cell": {"a": 10.717, "b": 6.135, "c": 7.19, "beta": 121.87}, "sites": [["Ba", "4i", 0.2125, 0, 0.6974], ["Ca", "2a", 0, 0, 0], ["Tc", "4i", 0.4639, 0, 0.2947], ["N", "4i", 0.2711, 0, 0.1402], ["N", "8j", 0.0505, 0.2617, 0.2827]], "relaxed_in": "r²SCAN", "starting_structure": "a calculated one from the Alexandria database"}, "ground_state": {"method": "r²SCAN", "program": "dft", "energy_above_hull_meV_per_atom": 0, "magnetic_order": "none"}, "notes_on_the_results": {"notes": ["Without the coupling, neither edge is a threefold level that lies clear of the other bands, so no split-off energy is given."]}, "run_times": {"this_property": ["r²SCAN+SOC single point with band energies (11 atoms, 48 k-points, with a search for the band edges over many further k-points): 11 s on 16 vCPUs (Intel Xeon)."]}}